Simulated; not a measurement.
{"formula": "Zr4FeAg", "space_group": "P4/mcc", "property": "altermagnetism and spin splitting", "method": {"name": "r²SCAN", "program": "dft", "known_error": "Its classing of a given order agreed with a second analysis for all 137 antiferromagnets in our tests, so it is as sure as the calculated order and structure."}, "notes": ["The remaining notes are on the crystal's structure and ground state.", "r²SCAN puts the magnetic metals Cr, Fe and Co too low in energy beside many of their compounds, so one that has been made can seem unstable, most of all where that element is among its competing phases.", "r²SCAN can give a metal moments that are too large, or that the real one lacks, and can choose the wrong order."], "values": {"is_altermagnet": false, "largest_spin_moment_within_a_sphere_μB": 1.08}, "structure": {"cell": {"a": 6.553, "c": 5.65}, "sites": [["Zr", "8m", 0.147, 0.3138, 0], ["Fe", "2a", 0, 0, 0.25], ["Ag", "2c", 0.5, 0.5, 0.25]], "relaxed_in": "r²SCAN", "starting_structure": "a guess, made by putting other elements into a known structure and scaling its cell"}, "ground_state": {"method": "r²SCAN", "program": "dft", "energy_above_hull_meV_per_atom": 94, "magnetic_order": "antiferromagnetic"}, "notes_on_the_results": {"notes": ["In the calculated order, spins are opposed in all of the Fe–Fe pairs at 2.83 Å. The real crystal's pattern can be another.", "It isn't an altermagnet, since a translation takes one spin's atoms to the other's, which makes the two spins' bands the same at every k-point. None of the orders that were searched is one."]}}